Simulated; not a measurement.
{"fragment": "Mo(NH3)F6", "formula": "MoH3NF6", "face": "β-Mo₂N(001)", "about": "Part of a network of reactions for the thermal atomic layer deposition of Mo2N on itself. The slab was cut from the crystal at rev-vdW-DF2's lattice (a = 4.244, c = 7.987 Å), and is 10.3 Å thick, with its lowest 67% of atoms held and Mo and N outermost. In rev-vdW-DF2 it had the lowest surface energy of 12 endings with the film's own formula, of 8 low-index faces that aren't polar, each in its smallest cell. In rev-vdW-DF2's tests of this slab with Cl, CO and an adatom, a finer k-mesh than the energies' moved an energy of adsorption by up to 0.03 eV (1.3%), a wider cell (where the site was the same) by 0.01 eV (0.4%), and more held layers by 0.01 eV (0.6%), where the percentages are of those energies' mean size. In rev-vdW-DF2 3.5% of the bulk crystal's phonon modes are imaginary, down to 125i cm⁻¹, so it may distort, though this slab didn't. By that functional's static energies this ending would take up more N wherever the film is stable, so a lone fragment here binds to a face that would probably be partly covered. Vibrations are taken on a rigid slab, so by the reduced mass the stretch of a bond to one of its N, other than H's, can be a quarter or more too low. The film is taken to be this form of the crystal, though it may grow in another, or be amorphous.", "method": "Plane-wave PAW DFT. rev-vdW-DF2 made the structures and vibrations, from starts that learned potentials proposed, and r²SCAN+rVV10, optB88-vdW and RPBE are single points on those structures. optB88-vdW is close kin to rev-vdW-DF2, so their agreement shows little, and RPBE has no dispersion, so it binds large fragments too weakly. A star marks what is adsorbed. Each fragment is alone in its cell on a clean face, where a film that grows is crowded and rough. Energies are electronic, with no zero-point energy unless they say so. The slab is Mo72N36, with its lowest 72 atoms held, in a cell of 1.08 nm² by 27.5 Å, with a dipole correction. Its k-mesh is 2×2 shifted for structures and 3×3 shifted for energies, which are extrapolated from a Gaussian smearing of 0.2 eV. Each energy had a search for lower electronic states. rev-vdW-DF2's also tested for a magnet, and the other methods have spin only where it found one. Free molecules and solids were relaxed in rev-vdW-DF2 too, in cells and meshes of their own, and each method has one cutoff for them and the slab. Atoms count as bonded within 1.22 times the sum of their covalent radii plus 0.1 Å, and hollows of different stacking aren't told apart. Wavenumbers are with the slab held still, so by the reduced mass the stretch of a bond to one of its atoms is too low, by up to about half where that atom is much the lighter.", "search": "The learned potential PET-MAD relaxed 112 starts, which were made by docking it at random sites. It then tried 96 changes to the lowest. Another learned potential relaxed 144 more starts. DFT relaxed 5 of the proposed structures.", "known_errors": ["Against 9 binding energies of H, O and small molecules on Ru, Rh and Ir, derived from measurements, the mean absolute error was 0.33 eV (29% of the mean size) in rev-vdW-DF2, 0.49 (43%) in r²SCAN+rVV10, 0.33 (29%) in optB88-vdW and 0.29 (25%) in RPBE. In rev-vdW-DF2, all of them were too strong. RPBE's error is mostly that of NH₃ and two alkanes, which it binds too weakly or not at all. In rev-vdW-DF2, 7 differences between them of over 0.2 eV (0.61 on average) were 25% off, and 100% had the right sign. So rev-vdW-DF2 missed our pass mark (0.2 eV and 25%, with differences under 50% off and 85% right in sign). Trends between faces are barely tested. No measured case had a halogen, a precursor or a large ligand, or was on Mo or a compound.", "In all 26 whole reactions that were checked against tabulated enthalpies (of metal halides, carbonyls and RuO₄), all four methods put the way from the gaseous precursor to the film too far uphill, by a mean 1.6 to 1.9 eV a molecule (47% to 57% of the mean size). Their spread doesn't show this error, and how it's shared among the steps is unknown.", "A random 75 early fragments were searched again, about three times as hard and from another seed. In rev-vdW-DF2 that found a state over 0.1 eV lower (3% of a mean formation energy) in 6 of them, by at most 0.8 eV. The larger ones among them had had about 50 to 65 starts on PET-MAD, where later ones have 112."], "first_starts_that_became_something_else_on_PET-MAD": {"MoF6* + NH3*": 5, "Mo(NH3)F4* + 2 F*": 2, "MoF4* + NH3* + 2 F*": 1, "Mo(NH3)F5* + F*": 1}, "formation_energy_eV": {"reaction": "Mo(solid) + 6 HF(g) + NH3(g) → Mo(NH3)F6* + 3 H2(g)", "rev-vdW-DF2": -6.5, "r²SCAN+rVV10": -8.03, "optB88-vdW": -7.25, "RPBE": -4.61, "range": "3.42 eV, 52% of their mean size (1.53 eV without RPBE)", "signs": "agree"}, "in_rev-vdW-DF2": {"bonded": "F to 1 Mo (×4)", "bonds_to_the_slab_Å": {"F2–Mo(s)": [2.08], "F3–Mo(s)": [2.08], "F4–Mo(s)": [2.08], "F7–Mo(s)": [2.11]}, "own_bonds_Å": {"Mo1–F2": 2.14, "Mo1–F3": 2.08, "Mo1–F4": 2.13, "Mo1–F5": 1.9, "Mo1–F6": 1.9, "Mo1–F7": 2.12, "Mo1–N8": 2.21}, "bader_charge_e": -1.46, "bader_charges_e": {"Mo1": 2.37, "F2": -0.7, "F3": -0.7, "F4": -0.7, "F5": -0.61, "F6": -0.61, "F7": -0.71, "N8": -1.01}, "work_function_eV": {"clean": 4.15, "with_it": 4.09}, "d_band_centre_of_the_bonded_atoms_when_clean_eV": -0.3, "moment_of_the_cell_μB": 2.01, "largest_move_of_a_slab_atom_Å": 0.09, "wavenumbers_cm-1": "46 62 72 75 117 136 147 167 197 201 234 236 249 257 277 311 317 333 376 393 401 414 453 561 609 668 689 1182 1587 1604 3337 3444 3461", "structure_Å": "Mo1 0.00 0.00 2.84; F2 1.40 1.19 1.74; F3 -1.28 1.30 1.85; F4 -1.18 -1.40 1.74; F5 -1.43 -0.40 4.02; F6 0.44 1.41 4.04; F7 1.33 -1.32 1.85; N8 1.08 -1.15 4.38; H9 0.38 -1.66 4.94; H10 1.56 -0.48 4.99; H11 1.76 -1.82 4.00; Mo(s) 1.58 1.41 -0.32; Mo(s) -1.43 1.44 -0.22; Mo(s) -1.40 -1.57 -0.32; Mo(s) 1.59 -1.57 -0.23"}, "doubts": ["Some of these results are doubtful; see the notes after them."], "notes_on_the_results": {"doubts": ["It has a moment in r²SCAN+rVV10 that differs from rev-vdW-DF2's by over 2 μB, so that energy may include the slab's own magnetism."]}, "run_times": ["a search for a fragment's poses with the learned potential PET-MAD (119 atoms): 1,955 s on 16 vCPUs (Intel Xeon).", "relaxations with a learned potential, and not DFT (119 atoms): 37 s on one shared H100.", "rev-vdW-DF2 relaxation of a slab, 6 runs (108 to 119 atoms): 56 to 1,127 s each on 16 vCPUs (AMD EPYC, Intel Xeon).", "rev-vdW-DF2 single point on a slab, with a search for lower electronic states, 2 runs (108 atoms): 31 to 1,487 s each on 16 vCPUs (AMD EPYC, Intel Xeon).", "r²SCAN+rVV10 single point on a slab, with a search for lower electronic states (108 atoms): 227 s on 16 vCPUs (AMD EPYC).", "optB88-vdW single point on a slab, with a search for lower electronic states (108 atoms): 95 s on 16 vCPUs (Intel Xeon).", "RPBE single point on a slab, with a search for lower electronic states (108 atoms): 122 s on 16 vCPUs (Intel Xeon).", "rev-vdW-DF2 single point on a slab, with a search for lower electronic states (119 atoms): 282 s on 32 vCPUs (AMD EPYC).", "rev-vdW-DF2 force constants of an adsorbate by finite differences in the DFT code, 2 runs (119 atoms): 1,185 to 1,750 s each on 16 vCPUs (AMD EPYC).", "r²SCAN+rVV10 single point on a slab, with a search for lower electronic states (119 atoms): 1,023 s on 32 vCPUs (Intel Xeon).", "optB88-vdW single point on a slab, with a search for lower electronic states (119 atoms): 233 s on 32 vCPUs (AMD EPYC).", "RPBE single point on a slab, with a search for lower electronic states (119 atoms): 223 s on 32 vCPUs (AMD EPYC)."]}